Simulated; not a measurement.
{"property": "core-level binding energies and their shifts (XPS)", "surface": "TiN(111), with a full layer of NH in the places of the next N", "species": "HfCl4 (hafnium tetrachloride), adsorbed whole. Its Hf is bonded to 2 N of the surface. It accepts 7 hydrogen bonds.", "structure_from": "r²SCAN+rVV10 in our DFT code relaxed it, after a search with a learned potential. It's the lowest structure found in which the adsorbate stays whole, and its reactions, which may lead lower, weren't searched for. In that functional it lies at -1.57 eV from the clean slab and the free adsorbate.", "series": ["Core levels after adsorption of compounds of Hf on TiN(111), with a full layer of NH in the places of the next N, changing the ligands", "Core levels after adsorption of the compounds MCl4 on TiN(111), with a full layer of NH in the places of the next N, changing the central atom M", "Core levels after adsorption of HfCl4 on NHx-ended nitrides, changing the nitride", "Core levels after adsorption of HfCl4 on TiN(111), changing how the surface is ended"], "slab": "The slab was cut from the bulk crystal, with 7 atomic layers, of which 4 are Ti. The lowest 3 are held at the bulk's places. A held layer of O covers its back. Here its cell has 48 Ti, 48 N, 12 H, 12 O, Hf and 4 Cl in all, on 0.93 nm², which makes 1.08 of the added species per nm². The full, ordered layer is an idealised ending.", "definition": "A binding energy is the energy that takes one electron out of that atom's core shell, with the other electrons relaxed and the nuclei held, as in the main line of an X-ray photoelectron spectrum (XPS). It counts from the Fermi level. For a shift from a gas, the clean face's work function is added. A shift is this line less the other, so that a positive one is a higher binding energy. Its initial-state part is the change in the depth of the shell's Kohn–Sham level without a hole, and its final-state part is the rest, which is negative where the hole is better screened. Satellites, multiplets and vibrations are left out.", "method": "Plane-wave PAW DFT in VASP 6.6.1, in r²SCAN, RPBE and PBEsol, all on that one structure, with a cutoff of 450 eV, real-space projectors, Gaussian smearing of 0.15 eV, a shifted 3×3 mesh, and the Coulomb kernel cut off across the vacuum. The PAW files are Ti_sv, N_GW, H, O, Hf_sv_GW and Cl_GW. Each energy is the difference of two self-consistent total energies, with and without the hole (ΔSCF). The hole is spherical and has no spin, and the rest of the core is frozen. The runs have no spin. The electron goes to the Fermi level. Our own classical correction, for a charge and its mirror image with the calculated dipole, takes out the repulsion of the hole's periodic images. Charges are Bader's, from critic2, and count the hole's own. They're only a rough guide to a shift, since a hole makes its atom's basin swell, and the border between two atoms of one element moves easily. So a species' gain of Bader electrons overstates what the hole draws from the slab, most of all where its atom is bonded to the surface. A bond here is a distance within about 0.4 Å of the sum of two covalent radii.", "scale": "The calculation gives only differences, so each functional is made to match one measured line of each element, which no shift depends on: Hf 4f7/2 at 14.2 eV from the Fermi level in hafnium (as given by the X-Ray Data Booklet); Cl 2p3/2 at 207.39 eV in HCl gas (as given by Beach, 1985); N 1s at 405.52 eV in NH3 gas (as given by Jana and Herbert, 2023); Ti 2p3/2 at 453.8 eV from the Fermi level in titanium (as given by the X-Ray Data Booklet).", "known_errors": "Our lab check was on faces of metals, clean and with atoms or small molecules. r²SCAN missed 19 measured shifts of the substrate's own top atoms by 0.07 eV on average, or 20% of their mean size (RPBE by 0.06 eV and PBEsol by 0.06 eV), and by 0.1 at most, and had the right sign in 15 of the 15 of 0.2 eV or more. It missed 34 binding energies by 0.20 eV on average, or 0.05% (RPBE by 0.26 eV and PBEsol by 0.27 eV), and by 0.7 at most. In a change of those from one species or surface to another it missed by 0.29 eV, or 23% of the changes' mean size. That met our own marks. It had no case like this one, with such a species on this sort of substrate, so these values' errors may be larger. A transition metal's own line in a compound is less sure: r²SCAN missed 6 measured shifts of Ti, Cr, Fe and Co between gases by 0.45 eV on average, or 18% (HSE06 by 0.30 eV). The scale of Hf and Ti is set in a metallic crystal, and carries over to other materials less well. On such scales r²SCAN's binding energies of gases were off from measurements by -0.1 to +0.1 eV for Sn, -1.2 to -0.3 eV for Ti, -1.1 to -0.3 eV for Cr, +0.3 to +0.4 eV for Fe and +0.2 to +0.9 eV for Co (at most 0.3%), and no other element was tested. A distance between such a line and another element's has that error too, and shifts between like compounds should be surer. On the molecules by which we chose the PAW files, r²SCAN's shifts differed on average from those of all-electron PySCF, whose whole core relaxes, by 0.04 eV for Hf (2%; 3 molecules; 0.25 eV in the final-state part alone), 0.09 eV for Cl (3%; 7 molecules; 0.03 eV in the final-state part alone), 0.04 eV for N (1%; 8 molecules; 0.02 eV in the final-state part alone) and 0.09 eV for Ti (3%; 3 molecules; 0.10 eV in the final-state part alone). In tests on Al, Cu or Ru, a line moved by 0.02 eV on average and 0.07 at most with the holes twice as far apart, at the same coverage (6 holes, in PBEsol); by 0.01 eV on average and 0.02 at most with a finer k-mesh (6 holes, in PBEsol); by 0.04 eV on average and 0.14 at most with a cutoff of 600 eV and exact projectors (6 holes, in r²SCAN). At the top of a tall species the holes' distance moved one by 0.11 eV. No thicker slab of a metal was tested. No shift of a surface species from a free molecule was checked against measurements, and such a one also has the error of the face's vacuum level. The lines are for this coverage, and include the field of the species in the other cells. In three PBEsol tests outside metals, a quarter of the coverage moved a line by 0.14 to 0.37 eV, or 14 to 27% of the species' change to the vacuum level. A line also depends on its structure: bonds 0.02 Å shorter moved one molecule's Hf 4f by 0.22 eV.", "substrate": {"about": "Its own lines are of a hole in a supercell of 128 atoms of the bulk crystal, at the slab's calculated lattice. The scales' crystals have lattices of their own, so even a pure metal's line can differ a little from the one that sets its scale.", "binding_energy_eV": {"Ti 2p3/2": {"r²SCAN": 454.73, "RPBE": 454.75, "PBEsol": 454.76}, "N 1s": {"r²SCAN": 397.22, "RPBE": 397.22, "PBEsol": 397.43}}, "clean_face's_work_function_eV": {"r²SCAN": 2.43, "RPBE": 2.39, "PBEsol": 2.54}, "work_function_with_the_species_in_r²SCAN_eV": 5.77}, "lines": [{"line": "Hf 4f7/2", "atom": "Hf1", "which_is": "Hf in HfCl4, bonded to 4 Cl, and to 2 N of the surface", "atoms_like_it_with_itself": 1, "bond_lengths_ang": {"Cl": [2.46, 2.46, 2.48, 2.48], "surface N": [2.28, 2.28]}, "height_over_the_clean_face's_outermost_heavy_atom_ang": 1.9, "binding_energy_eV": {"r²SCAN": 16.65, "RPBE": 16.37, "PBEsol": 16.25}, "shifts": [{"from": "free HfCl4's Hf bonded to 4 Cl", "eV": {"r²SCAN": -5.18, "RPBE": -5.16, "PBEsol": -5.1}, "initial-state_part_in_r²SCAN_eV": -2.89, "final-state_part_in_r²SCAN_eV": -2.29}], "in_r²SCAN": {"bader_charge_without_and_with_the_hole_e": [2.42, 2.29], "species'_gain_of_bader_electrons_with_the_hole": 0.81, "correction_for_the_hole's_images_already_included_eV": -0.03}}, {"line": "Cl 2p3/2", "atom": "Cl2", "which_is": "Cl in HfCl4, bonded to Hf", "atoms_like_it_with_itself": 4, "bond_lengths_ang": {"Hf": [2.46]}, "hydrogen_bonds": ["accepted from N, 2.57 Å from the H", "accepted from N, 2.26 Å from the H"], "height_over_the_clean_face's_outermost_heavy_atom_ang": 2.8, "binding_energy_eV": {"r²SCAN": 198.06, "RPBE": 198.03, "PBEsol": 198.08}, "shifts": [{"from": "free HfCl4's Cl bonded to Hf", "eV": {"r²SCAN": -5.63, "RPBE": -5.61, "PBEsol": -5.52}, "initial-state_part_in_r²SCAN_eV": -3.87, "final-state_part_in_r²SCAN_eV": -1.76}], "in_r²SCAN": {"bader_charge_without_and_with_the_hole_e": [-0.66, 0.03], "species'_gain_of_bader_electrons_with_the_hole": 0.39, "correction_for_the_hole's_images_already_included_eV": -0.14}}, {"line": "N 1s", "atom": "N3", "which_is": "surface N bonded to H and 3 Ti, and to Hf of the species", "atoms_like_it_with_itself": 2, "bond_lengths_ang": {"H": [1.03], "Ti": [2.07, 2.07, 2.2], "species Hf": [2.28]}, "hydrogen_bonds": ["donated to Cl, 2.29 Å from the H"], "height_over_the_clean_face's_outermost_heavy_atom_ang": 0.1, "binding_energy_eV": {"r²SCAN": 396.93, "RPBE": 396.88, "PBEsol": 397.04}, "shifts": [{"from": "the substrate's own line", "eV": {"r²SCAN": -0.29, "RPBE": -0.34, "PBEsol": -0.39}, "initial-state_part_in_r²SCAN_eV": -0.83, "final-state_part_in_r²SCAN_eV": 0.54}], "in_r²SCAN": {"bader_charge_without_and_with_the_hole_e": [-1.61, -1.41], "correction_for_the_hole's_images_already_included_eV": -0.01}}], "agreement_of_the_functionals": {"shifts_whose_sign_they_agree_on": 3, "shifts_whose_sign_they_disagree_on": 0, "their_mean_span": "0.10 eV, or 3% of the shifts' mean size"}, "clean_face's_top_atoms'_binding_energies_in_r²SCAN_eV": ["N bonded to H and 3 Ti, 0.0 Å deep: 396.56", "N bonded to 6 Ti, 2.3 Å deep: 397.12"], "structure": {"about": "In Å, with z along the outward normal. The atoms with lines are numbered, and the rest of the species and the slab's nearest atoms follow.", "cell_ang": [[10.347, 0.0, 0.0], [-5.174, 8.961, 0.0], [0.0, 0.0, 23.0]], "atoms": ["Hf1 0.00 0.00 0.00", "Cl2 -1.63 1.60 0.92", "N3 0.28 1.41 -1.76", "Cl 1.64 1.61 0.94", "Cl 1.67 -1.57 0.93", "Cl -1.59 -1.63 0.92", "H 0.57 2.08 -1.03", "Ti -1.42 1.49 -2.93", "Ti 1.21 0.00 -2.95", "Ti 1.19 3.00 -2.98", "H -2.22 -2.87 -0.86", "H -2.22 2.85 -0.86", "N 0.28 -1.42 -1.76", "H 0.56 -2.09 -1.02", "H 2.83 2.90 -0.86", "H 2.83 -2.92 -0.86", "H -2.55 -0.01 -0.87", "H 2.94 -0.02 -0.84", "N -0.55 0.00 -4.15", "N -2.27 0.00 -1.85", "N 2.04 1.48 -4.17", "N -0.56 2.98 -4.16", "N 2.91 0.00 -1.86", "N -2.28 2.99 -1.87", "N 0.31 4.45 -1.86", "N 2.89 2.98 -1.87", "N -2.28 -3.00 -1.87", "H 0.34 4.46 -0.84", "N 2.89 -2.98 -1.87", "Ti -1.42 -1.49 -2.93"]}, "run_times": ["the ground state of a slab in VASP, in PBEsol and then RPBE and then r²SCAN (125 atoms): 5,890 s on 16 vCPUs (Intel Xeon).", "a core hole of a slab in VASP, in PBEsol and then RPBE and then r²SCAN, 3 runs (125 atoms): 2,944 to 5,860 s each on 16 vCPUs (AMD EPYC)."]}